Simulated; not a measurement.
{"formula": "Tl2CuF4", "space_group": "I4/mmm", "property": "magnetic ground state among collinear orders", "method": {"name": "r²SCAN+U (U = 3 eV on Cu)", "program": "dft", "known_error": "It can choose the wrong order, or give one to a crystal that really has none, and on three antiferromagnets of divalent Cu in our tests, r²SCAN with a U made the strongest coupling 1.3 to 1.9 times the measured one. Its competing phases and elements may have used any of our builds. Put on one zero, their energies agreed within 0.13 meV per atom in nine of ten, but about one magnetic run in fifty ended in another state."}, "notes": ["The moments are spins alone, and a site's is that within a sphere whose radius is about 0.4 of its atom's shortest bond.", "A label such as F2 counts that element's sites, in the structure's order.", "The values with spin–orbit coupling rest on a further run, with no atom moved and the spins started along c. All the others leave it out.", "In our tests on five chlorides and bromides, the gap in r²SCAN with a U was up to 1.5 eV too narrow. We have tested no fluoride, whose gap may be several eV too narrow.", "Where Cu is beyond divalent, the gap and the moments can be false: r²SCAN with a U gave both to LaCuO₃, whose films are paramagnetic metals (Wang et al., arXiv:2504.07369, 2025)."], "caution": "Some of these results are doubtful; see the notes after them.", "values": {"magnetic_order": "antiferromagnetic", "kind_of_order_is_decided_in_this_method": true, "net_moment_μB_per_formula_unit": 0.0, "site_moments_μB": {"Cu": [0.79, -0.79], "F2": [0.05, -0.05]}, "with_spin_orbit": {"sizes_of_spin_moments_μB": {"Cu": 0.79}}, "without_it_on_the_same_k_points": {"sizes_of_spin_moments_μB": {"Cu": 0.79}}, "list_of_orders": [{"order": "the ground state's order (spins opposed in all of the Cu–Cu pairs at 4.18 Å and half at 7.39 Å)", "energy_meV_per_magnetic_atom": -6.6}, {"order": "spins opposed in half of the Cu–Cu pairs at 4.18 Å and half at 7.39 Å", "energy_meV_per_magnetic_atom": -4.5}, {"order": "spins opposed in none of the Cu–Cu pairs at 4.18 Å and all at 7.39 Å", "energy_meV_per_magnetic_atom": 0.0}, {"order": "parallel spins", "energy_meV_per_magnetic_atom": 0}]}, "structure": {"cell": {"a": 4.182, "c": 13.538}, "sites": [["Tl", "4e", 0, 0, 0.3567], ["Cu", "2a", 0, 0, 0], ["F", "4c", 0, 0.5, 0], ["F", "4e", 0, 0, 0.1394]], "relaxed_in": "r²SCAN+U (U = 3 eV on Cu)", "starting_structure": "a calculated one from the Materials Project"}, "ground_state": {"method": "r²SCAN+U", "program": "dft", "energy_above_hull_meV_per_atom": 7}, "notes_on_the_results": {"notes": ["By their coarse meshes of k-points, the list's energies can be several meV off.", "The crystal lies 7 meV per atom above another structure of this formula, one from our own calculations in space group Cmce.", "Spins are opposed in all of the Cu–Cu pairs at 4.18 Å and in none at 5.91 Å. The spins form alternating (110) layers, 3.0 Å apart. The pairs that F bridges at over 140° are Cu–F–Cu at 4.18 Å (180°), all opposed.", "This is the lowest state found from five collinear starts. The list's distances and energies, per Cu, are from rougher runs with fewer k-points, on the structure relaxed from parallel spins. With the two compared states relaxed and with the full k-points, this state lies 6.6 meV per Cu below parallel spins. The list leaves out the state without moments, which lies at +843.", "The electrons with a U may settle in several states, and this is the lowest that a search found in this cell."]}}